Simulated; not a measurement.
{"material": "amorphous SiO₂/largely crystalline HfO₂ with an oxide layer of Al, at 10.9×10¹⁴ cations/cm²", "family": "thinner and thicker dipole layers between amorphous silica and largely crystalline hafnia", "design": {"dopant": "Al", "codopant": null, "share": 50, "cations": 12}, "added_cations_1e14_per_cm2": {"Al": 10.88}, "method": "Learned potentials made this structure. NEP89 quenched the two films, and PET-MAD relaxed them, and then, with every mass set to 25 u, melted the middle of the stack at 5000 K, held it at 3200 K for 4.5 ps, cooled it to 1400 K in 9 ps and then to 100 K, and relaxed it. r²SCAN at 500 eV (PAW, Γ point, dipole correction) then relaxed it for up to 12 steps, towards 0.12 eV/Å. Atoms tagged 0 stayed where the potentials put them, and those tagged 2 moved as one body. The undoped stacks' and crystalline oxides' values were calculated beforehand in the DFT code, with the same PAW files. A threshold shift is the vacuum step of a blank, which is the same stack with a layer of HfO₂, less this stack's. The blank's layer has as many cations as this one. What HSE06 adds to the blank is taken from a blank with eight. No cell was tested for whether bonds still join the silica to the hafnia.", "check_against_measurements": "At this dose the method failed its check. With La, Al and Y, mean shifts from the blank were 0.37 V off, where predicting no shift gives 0.29, though the three came out in the measured order. From the stack with no layer, which wasn't the check's zero, they were 0.20 V off. The measured values were interpolated or scaled from other doses, and the other elements and quantities are unchecked at this one. Measured with Al alone, in other stacks: +40 mV for each 10¹⁴/cm² (Suarez-Segovia et al., IEEE Electron Device Letters), and +0.12 V for 0.56 nm of its oxide (Zheng et al., IEEE Transactions on Electron Devices, 2022).", "limits": "There is no silicon channel, gate metal or fixed charge, and the layer was put at the interface by hand. The potentials have no explicit long-range electrostatics. PET-MAD's energies favour large dipoles more than r²SCAN's do, so it probably exaggerates differences between layers. The slab's free faces can set its gap. The melt's height is fixed by an assumed volume for each oxide, which the added thickness mostly repeats.", "note": "This is one small glass. Its step scatters from glass to glass by 0.6 to 1.2 V, depending on the layer, so only the mean of many is a prediction. A state's shares are as the DFT code divides it among the atoms, and another division would give other shares.", "zero_of_the_shifts": "The blank only adds HfO₂ to HfO₂, which should shift nothing, yet its vacuum step lies 0.41 ± 0.05 V from that of the stack with no layer, for an unknown cause. So the zero of these shifts is unsure by about that much, and those from the blank were mostly more negative than the measured ones.", "threshold_shift_of_all_cells_V": {"mean": 0.295, "standard_error": 0.088, "cells": 125, "mean_from_the_stack_with_no_layer": 0.718}, "r2SCAN": {"vacuum_step_hafnia_less_silica_eV": -3.486, "slab_gap_eV": 2.649, "highest_filled_state_shares": {"O": 0.95, "Si": 0.04, "Hf": 0.0, "Al": 0.02}, "lowest_empty_state_shares": {"O": 0.39, "Si": 0.0, "Hf": 0.61, "Al": 0.0}, "threshold_shift_V": 2.027, "largest_force_left_eV_per_angstrom": 0.372, "dopants": {"Al": {"effective_coordination_number": 3.93, "oxygen_bond_angstrom": 1.769, "share_of_its_oxygens_on_Si": 0.38, "share_of_its_oxygens_on_Hf": 0.47}}, "Si_O_Si_bridges": 41, "oxygens_on_one_Si": 14, "O_O_bonds": 0}, "structure_from_the_learned_potentials": {"cell_angstrom": [10.5, 10.5, 29.0], "elements": "O O O O O O O O O Si O O Si Si O Si Si Si O O O O O O O Si O O O O O Si O O O O O O O O O O Si Si Si O Si O O O Si O O O Si Si O O Si Si Si O Si O Si Si O O Si O Si Si O Hf O O O O O O O Hf Hf O O O Hf Hf O Hf O O O Hf Hf O Hf O O O Hf O O O O O O Hf O O O O Hf O O Hf O Hf Hf O O O O Hf O Hf O O O O O Hf O Hf Hf O Hf Hf O Hf O Hf O O Al O O Al Al Al O O O Al O O Al Al O O Al O O O Al Al Al O O O Al O O O", "tags": "100100010010101110101101110110001101111000110010000000101110111110110000222121121221112121122211111112121211212221111122122112111222221221222122111111111111111111111111111111", "positions_angstrom": [[1.473, 2.824, 9.595], [7.977, 2.748, 6.662], [0.426, 9.484, 7.244], [3.816, 10.235, 12.325], [2.584, 2.646, 5.534], [4.185, 0.449, 5.995], [9.515, 9.741, 5.057], [1.554, 5.523, 9.628], [2.039, 4.202, 7.56], [7.746, 1.691, 7.857], [1.604, 9.092, 11.403], [6.371, 1.012, 7.4], [2.743, 1.963, 9.08], [0.568, 9.525, 5.617], [2.96, 5.36, 13.992], [5.043, 4.384, 9.164], [4.269, 6.274, 13.991], [9.56, 9.828, 8.032], [6.889, 8.886, 10.07], [1.297, 8.131, 5.12], [8.472, 6.026, 10.004], [5.631, 0.611, 10.068], [8.597, 4.931, 5.42], [9.03, 8.772, 11.964], [7.507, 2.274, 9.333], [1.152, 4.16, 10.463], [0.085, 3.268, 6.032], [8.276, 5.354, 12.588], [5.016, 4.531, 10.807], [8.351, 9.051, 7.276], [9.152, 0.88, 7.862], [5.559, 10.349, 6.653], [2.16, 4.096, 11.69], [0.014, 6.574, 11.717], [2.138, 6.81, 7.296], [2.837, 0.741, 10.151], [9.477, 9.438, 9.575], [6.542, 2.719, 11.709], [10.095, 4.184, 10.926], [9.245, 4.48, 8.004], [2.243, 1.184, 7.686], [7.773, 6.522, 7.371], [9.324, 5.576, 11.358], [4.495, 9.413, 13.504], [9.147, 3.828, 6.496], [1.614, 5.299, 5.237], [5.441, 3.841, 12.203], [8.038, 7.598, 5.034], [1.598, 0.23, 5.284], [6.657, 4.666, 8.631], [1.607, 3.85, 6.042], [4.051, 5.562, 8.554], [10.165, 6.702, 6.4], [6.602, 9.758, 5.513], [6.868, 1.537, 10.628], [1.216, 6.734, 5.961], [2.266, 2.352, 13.946], [6.073, 9.349, 13.714], [5.474, 9.547, 9.526], [2.69, 1.112, 6.117], [7.521, 3.729, 16.409], [3.992, 7.836, 13.487], [8.308, 9.471, 10.742], [4.095, 8.946, 10.16], [2.958, 9.836, 10.97], [8.066, 5.465, 8.552], [4.156, 2.933, 8.93], [7.963, 0.506, 11.204], [8.619, 6.443, 5.998], [5.19, 9.317, 7.885], [2.451, 5.576, 8.308], [8.099, 9.102, 5.664], [5.613, 3.911, 22.148], [4.144, 7.412, 23.536], [2.848, 2.165, 23.911], [4.406, 5.687, 20.193], [5.29, 9.161, 23.961], [7.116, 5.594, 20.305], [9.578, 2.137, 20.162], [8.143, 3.913, 21.958], [9.462, 0.921, 17.968], [6.73, 5.661, 22.439], [1.479, 2.164, 22.436], [1.769, 2.069, 20.346], [1.538, 7.502, 18.539], [10.32, 5.997, 16.459], [1.48, 9.163, 22.433], [0.835, 5.57, 18.413], [0.041, 2.161, 23.962], [3.047, 0.335, 19.818], [7.081, 7.426, 18.403], [2.849, 9.166, 23.908], [2.847, 5.667, 23.909], [4.143, 0.411, 23.538], [8.483, 3.95, 19.767], [4.295, 1.991, 19.912], [3.424, 3.857, 19.983], [10.482, 0.847, 15.217], [2.125, 3.657, 18.485], [9.667, 6.059, 19.576], [5.821, 9.073, 18.559], [2.893, 7.413, 21.951], [1.775, 9.149, 20.325], [5.288, 5.661, 23.961], [8.416, 9.5, 15.681], [8.098, 5.664, 23.915], [7.053, 2.372, 19.903], [5.584, 1.967, 18.205], [0.363, 3.914, 22.149], [7.072, 9.192, 20.319], [0.364, 7.414, 22.148], [0.042, 9.163, 23.961], [9.394, 7.413, 23.541], [4.317, 0.276, 17.907], [10.074, 3.928, 18.498], [5.842, 5.688, 18.711], [10.465, 9.014, 16.989], [9.731, 7.799, 15.484], [4.142, 3.91, 23.539], [8.143, 0.413, 21.956], [9.604, 9.186, 19.571], [8.1, 2.165, 23.916], [8.145, 7.412, 21.957], [0.523, 2.14, 18.689], [1.863, 5.581, 20.242], [6.731, 2.163, 22.441], [4.47, 7.209, 18.2], [7.434, 4.461, 17.968], [2.951, 8.618, 16.414], [2.893, 0.413, 21.952], [5.615, 0.413, 22.149], [9.396, 0.412, 23.54], [0.365, 0.413, 22.145], [1.478, 5.664, 22.435], [3.093, 7.399, 19.887], [5.29, 2.162, 23.966], [6.731, 9.162, 22.438], [8.374, 0.496, 19.729], [5.617, 7.412, 22.148], [9.393, 3.912, 23.542], [8.099, 9.165, 23.914], [8.437, 7.548, 19.911], [2.891, 3.913, 21.954], [0.04, 5.663, 23.963], [0.779, 2.253, 14.836], [6.648, 2.396, 16.624], [0.361, 3.946, 14.135], [9.627, 0.032, 16.43], [0.727, 9.138, 18.63], [10.346, 4.388, 15.757], [4.299, 9.127, 19.929], [1.122, 3.18, 16.383], [4.803, 3.965, 18.339], [4.09, 9.876, 16.35], [3.883, 2.57, 16.184], [4.751, 6.461, 15.523], [7.266, 5.748, 13.926], [2.806, 3.784, 16.809], [4.657, 3.027, 13.328], [6.846, 0.309, 18.424], [1.982, 4.079, 13.348], [5.564, 5.466, 13.148], [7.772, 7.25, 14.771], [9.028, 3.354, 16.08], [6.912, 8.81, 15.128], [0.218, 8.232, 12.182], [3.888, 1.979, 14.501], [4.068, 0.13, 14.744], [2.551, 5.554, 16.975], [5.731, 9.107, 16.466], [3.519, 7.016, 16.643], [7.002, 4.711, 15.287], [1.545, 0.298, 18.433], [0.281, 8.112, 13.982]]}, "structure_after_r2SCAN": {"cell_angstrom": [10.5, 10.5, 29.0], "elements": "O O O O O O O O O Si O O Si Si O Si Si Si O O O O O O O Si O O O O O Si O O O O O O O O O O Si Si Si O Si O O O Si O O O Si Si O O Si Si Si O Si O Si Si O O Si O Si Si O Hf O O O O O O O Hf Hf O O O Hf Hf O Hf O O O Hf Hf O Hf O O O Hf O O O O O O Hf O O O O Hf O O Hf O Hf Hf O O O O Hf O Hf O O O O O Hf O Hf Hf O Hf Hf O Hf O Hf O O Al O O Al Al Al O O O Al O O Al Al O O Al O O O Al Al Al O O O Al O O O", "tags": "100100010010101110101101110110001101111000110010000000101110111110110000222121121221112121122211111112121211212221111122122112111222221221222122111111111111111111111111111111", "positions_angstrom": [[1.464, 2.773, 9.552], [7.977, 2.748, 6.662], [0.426, 9.484, 7.244], [3.913, 10.251, 12.29], [2.584, 2.646, 5.534], [4.185, 0.449, 5.995], [9.515, 9.741, 5.057], [1.572, 5.501, 9.636], [2.039, 4.202, 7.56], [7.746, 1.691, 7.857], [1.677, 9.111, 11.391], [6.371, 1.012, 7.4], [2.768, 1.958, 9.052], [0.568, 9.525, 5.617], [3.171, 5.347, 13.851], [5.05, 4.38, 9.136], [4.483, 6.253, 13.837], [9.56, 9.828, 8.032], [6.939, 8.864, 10.078], [1.297, 8.131, 5.12], [8.497, 6.004, 10.015], [5.701, 0.589, 10.075], [8.597, 4.931, 5.42], [9.099, 8.763, 11.977], [7.537, 2.286, 9.33], [1.2, 4.108, 10.42], [0.085, 3.268, 6.032], [8.442, 5.293, 12.602], [5.073, 4.483, 10.79], [8.351, 9.051, 7.276], [9.152, 0.88, 7.862], [5.559, 10.349, 6.653], [2.274, 3.992, 11.591], [0.091, 6.574, 11.65], [2.138, 6.81, 7.296], [2.914, 0.742, 10.13], [9.517, 9.408, 9.571], [6.689, 2.701, 11.705], [10.16, 4.15, 10.913], [9.245, 4.48, 8.004], [2.243, 1.184, 7.686], [7.773, 6.522, 7.371], [9.413, 5.554, 11.319], [4.706, 9.385, 13.358], [9.147, 3.828, 6.496], [1.614, 5.299, 5.237], [5.602, 3.828, 12.153], [8.038, 7.598, 5.034], [1.598, 0.23, 5.284], [6.657, 4.666, 8.631], [1.607, 3.85, 6.042], [4.051, 5.562, 8.554], [10.165, 6.702, 6.4], [6.602, 9.758, 5.513], [6.951, 1.51, 10.612], [1.216, 6.734, 5.961], [2.494, 2.314, 13.897], [6.291, 9.349, 13.559], [5.534, 9.529, 9.511], [2.69, 1.112, 6.117], [7.819, 3.646, 16.316], [4.234, 7.804, 13.319], [8.365, 9.442, 10.741], [4.169, 8.923, 10.174], [3.03, 9.839, 10.935], [8.066, 5.465, 8.552], [4.169, 2.933, 8.91], [8.041, 0.484, 11.193], [8.619, 6.443, 5.998], [5.19, 9.317, 7.885], [2.451, 5.576, 8.308], [8.099, 9.102, 5.664], [6.087, 3.838, 22.035], [4.618, 7.338, 23.422], [3.322, 2.091, 23.797], [4.815, 5.596, 20.064], [5.764, 9.088, 23.848], [7.514, 5.522, 20.186], [9.995, 2.02, 20.074], [8.617, 3.84, 21.845], [9.71, 0.883, 17.865], [7.204, 5.588, 22.326], [1.953, 2.091, 22.322], [2.196, 2.007, 20.234], [1.883, 7.434, 18.435], [10.597, 5.955, 16.377], [1.954, 9.09, 22.32], [1.157, 5.503, 18.295], [0.515, 2.088, 23.849], [3.397, 0.256, 19.679], [7.404, 7.363, 18.282], [3.323, 9.093, 23.795], [3.321, 5.594, 23.796], [4.617, 0.338, 23.425], [8.821, 3.819, 19.707], [4.672, 1.909, 19.641], [3.796, 3.77, 19.828], [10.774, 0.779, 15.153], [2.456, 3.543, 18.36], [10.067, 6.07, 19.448], [6.161, 9.037, 18.403], [3.368, 7.34, 21.838], [2.177, 9.064, 20.22], [5.762, 5.587, 23.848], [8.64, 9.484, 15.611], [8.572, 5.591, 23.801], [7.512, 2.253, 20.111], [5.624, 1.89, 17.757], [0.837, 3.841, 22.036], [7.448, 9.153, 20.18], [0.838, 7.34, 22.035], [0.516, 9.09, 23.848], [9.868, 7.34, 23.428], [4.482, 0.13, 17.718], [10.41, 3.863, 18.442], [6.208, 5.61, 18.583], [10.712, 8.952, 16.909], [9.931, 7.746, 15.415], [4.616, 3.837, 23.426], [8.618, 0.34, 21.843], [9.96, 9.114, 19.476], [8.574, 2.092, 23.802], [8.619, 7.339, 21.843], [0.844, 2.056, 18.596], [2.274, 5.49, 20.107], [7.205, 2.09, 22.328], [4.789, 7.107, 18.053], [7.748, 4.27, 17.916], [3.18, 8.46, 16.238], [3.367, 0.34, 21.839], [6.089, 0.34, 22.035], [9.87, 0.338, 23.426], [0.839, 0.34, 22.031], [1.953, 5.591, 22.322], [3.467, 7.32, 19.748], [5.764, 2.089, 23.852], [7.205, 9.089, 22.325], [8.636, 0.474, 19.614], [6.091, 7.339, 22.034], [9.867, 3.839, 23.429], [8.573, 9.092, 23.8], [8.792, 7.496, 19.778], [3.365, 3.84, 21.841], [0.515, 5.59, 23.85], [0.97, 2.217, 14.717], [6.95, 2.295, 16.405], [0.6, 3.908, 14.02], [9.89, -0.028, 16.339], [1.032, 9.051, 18.518], [10.619, 4.377, 15.628], [4.675, 9.051, 19.786], [1.386, 3.157, 16.259], [5.103, 3.919, 18.132], [4.301, 9.712, 16.196], [4.155, 2.427, 16.123], [5.017, 6.422, 15.35], [7.442, 5.718, 13.911], [3.058, 3.705, 16.678], [4.836, 3.027, 13.313], [7.006, 0.363, 18.353], [2.22, 4.03, 13.242], [5.781, 5.41, 13.069], [7.972, 7.235, 14.7], [9.324, 3.316, 15.954], [7.162, 8.819, 14.961], [0.295, 8.226, 12.115], [4.102, 1.87, 14.37], [4.314, 0.062, 14.656], [2.849, 5.456, 16.841], [5.988, 9.054, 16.325], [3.814, 6.901, 16.511], [7.234, 4.728, 15.326], [1.823, 0.21, 18.356], [0.447, 8.06, 13.916]]}, "run_times": ["melt and quench of 2 cells with the learned potential PET-MAD, 64 runs (174 atoms): 3,056 to 6,190 s each on 4 vCPUs (AMD EPYC).", "r²SCAN relaxation, 128 runs (174 atoms): 103 to 1,002 s each on 16 vCPUs (AMD EPYC, Intel Xeon).", "HSE06 single point, 4 runs (174 atoms): 357 to 930 s each on 16 vCPUs (AMD EPYC, Intel Xeon)."]}